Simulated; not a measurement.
{"formula": "Li4GeS4", "space_group": "Pnma", "property": "relaxed structure and ground state", "method": {"name": "optB88-vdW", "program": "VASP 6.6.1", "in_general": "The crystal is relaxed with density functional theory in VASP, a plane-wave PAW code, using optB88-vdW, a nonlocal van der Waals functional, with spin. DFT starts from a learned potential's guess (PET-MAD or PET-OMat) where that lies near the starting structure, and from the starting structure too where the guess goes far. A few collinear magnetic orders are tried wherever a moment survives, and the relaxation keeps the starting symmetry unless such an order lowers it. All this is at 0 K, for perfectly ordered crystals, without zero-point energy, spin–orbit coupling or a Hubbard U. VASP gives the energies, forces and stresses, and our own optimiser moves the atoms and the cell, with the stress corrected for the finite cutoff."}, "structure": {"cell": {"a": 14.037, "b": 7.729, "c": 6.18}, "sites": [["Li", "4a", 0, 0, 0], ["Li", "4c", 0.0882, 0.25, 0.374], ["Li", "8d", 0.1778, 0.5012, 0.8146], ["Ge", "4c", 0.4106, 0.25, 0.8532], ["S", "4c", 0.0635, 0.25, 0.7687], ["S", "4c", 0.4147, 0.25, 0.215], ["S", "8d", 0.1572, 0.511, 0.2183]], "relaxed_in": "optB88-vdW", "starting_structure": "a measured one from the Crystallography Open Database", "before_relaxation": {"space_group": "Pnma", "cell": {"a": 14.034, "b": 7.755, "c": 6.15}, "sites": [["Li", "4a", 0, 0, 0], ["Li", "4c", 0.0873, 0.25, 0.3685], ["Li", "8d", 0.1768, 0.5027, 0.8003], ["Ge", "4c", 0.4108, 0.25, 0.8506], ["S", "4c", 0.061, 0.25, 0.7685], ["S", "4c", 0.4129, 0.25, 0.2034], ["S", "8d", 0.1572, 0.5149, 0.2242]]}}, "values": {"volume_Å3_per_atom": 18.63, "density_g_per_cm3": 2.26, "formation_energy_eV_per_atom": -1.176, "band_gap_eV": 2.35, "least_direct_gap_eV": 2.45, "magnetic_order": "none"}, "measured": ["Measured at an unlisted temperature: a = 14.034 Å, b = 7.755 Å and c = 6.150 Å (Solid State Ionics 154, 789, 2002; COD 1531922). The relaxed volume is 0.2% larger. In the measured cell, the relaxed fractional coordinates put every atom within 0.09 Å of its measured place."], "notes_on_the_results": {"notes": ["Relaxed Li₄GeS₄: space group Pnma, 36 atoms in the primitive cell, 18.63 Å³ per atom, 2.26 g/cm³", "Neighbours: Li1 has 6 S (2 at 2.56, 2 at 2.59 and 2 at 2.88 Å) and 2 Li at 2.75 Å [LiS₆ octahedron, uneven bonds, angles 87 to 93°]. Li2 and Li3 have 4 S at 2.39 to 2.54 Å [LiS₄, with angles of 94 to 124°]. Ge has 4 S (3 at 2.24 and 1 at 2.27 Å) [GeS₄ tetrahedron, angles 106 to 113°]. S1 has 1 Ge at 2.27 Å and 5 Li (1 at 2.46, 2 at 2.54 and 2 at 2.56 Å). S2 has 1 Ge at 2.24 Å and 5 Li (2 at 2.40, 1 at 2.50 and 2 at 2.88 Å). S3 has 1 Ge at 2.24 Å and 4 Li at 2.39 to 2.59 Å. The shortest Li–Ge distance is 3.01 Å.", "Formation energy: −1.176 eV per atom, from bcc Li (space group Im-3m), Ge (space group Fd-3m) and orthorhombic S₈ (space group Fddd).", "Magnetism: no moments survive from a start with parallel spins.", "Band gap (optB88-vdW): 2.35 eV, indirect, from Γ to a point near k = (0, 0, 0.33). The least direct gap is 2.45 eV, at Γ. Here k is in the reciprocal axes of the conventional cell."]}, "run_times": {"this_calculation": ["The learned potential PET-MAD, first guess at the structure, which DFT may not use (36 atoms): 14 s on 4 vCPUs (Intel Xeon).", "VASP, optB88-vdW single point, 2 runs (36 atoms): 1.7 min (8 k-points, spin-polarised, light settings) and 2.6 min (36 k-points) on 32 vCPUs.", "The learned potential PET-OMat, finite-difference Hessian to precondition DFT's relaxation (36 atoms): 9 s on 4 vCPUs (Intel Xeon).", "VASP, optB88-vdW relaxation (36 atoms, 8 k-points, 3 steps): 3.1 min on 32 vCPUs (AMD EPYC).", "VASP, optB88-vdW single point with band energies (36 atoms, 18 k-points, bands at 62 k-points): 8.0 min on 32 vCPUs (Intel Xeon).", "Together these used 8.2 vCPU-hours."]}}